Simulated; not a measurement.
{"formula": "SbP2O7", "space_group": "P2_1", "property": "magnetic ground state among collinear orders", "method": {"name": "r²SCAN", "program": "dft", "known_error": "On insulators without a U in our tests, it told rightly whether a magnet has a net moment or is an antiferromagnet in 124 of 135, missed measured ordered moments by 0.4 μB on average, and gave an order to 9 of 22 that really have none. Its competing phases and elements may have used any of our builds. Put on one zero, their energies agreed within 0.13 meV per atom in nine of ten, but about one magnetic run in fifty ended in another state."}, "notes": ["The moments are spins alone, and a site's is that within a sphere whose radius is about 0.4 of its atom's shortest bond.", "A label such as O1 counts that element's sites, in the structure's order.", "The values leave out spin–orbit coupling."], "caution": "Some of these results are doubtful; see the notes after them.", "values": {"magnetic_order": "antiferromagnetic", "kind_of_order_is_decided_in_this_method": true, "net_moment_μB_per_formula_unit": 0.0, "site_moments_μB": {"Sb": [0.14, -0.14], "O1": [0.06, -0.06], "O2": [0.06, -0.06], "O3": [0.05, -0.05], "O4": [0.04, -0.04], "O5": [0.06, -0.06], "O7": [0.05, -0.05]}, "list_of_orders": [{"order": "the ground state's order", "energy_meV_per_magnetic_atom": -30}, {"order": "no moments", "energy_meV_per_magnetic_atom": 0}]}, "structure": {"cell": {"a": 4.97, "b": 8.376, "c": 7.171, "beta": 109.05}, "sites": [["Sb", "2a", 0.2177, 0, 0.2253], ["P", "2a", 0.2052, 0.7302, 0.596], ["P", "2a", 0.3986, 0.3181, 0.02], ["O", "2a", 0.0543, 0.1961, 0.3407], ["O", "2a", 0.1141, 0.8241, 0.4049], ["O", "2a", 0.1848, 0.4542, 0.9779], ["O", "2a", 0.2664, 0.1523, 0.008], ["O", "2a", 0.3719, 0.5791, 0.5881], ["O", "2a", 0.4095, 0.8489, 0.7562], ["O", "2a", 0.4092, 0.82, 0.1078]], "relaxed_in": "r²SCAN", "starting_structure": "a calculated one from the Materials Project"}, "ground_state": {"method": "r²SCAN", "program": "dft", "energy_above_hull_meV_per_atom": 69}, "notes_on_the_results": {"notes": ["By their coarse meshes of k-points, the list's energies can be several meV off.", "The crystal lies 69 meV per atom above another structure of this formula, one from the Materials Project in space group Pna2_1.", "Spins are parallel out to 4.97 Å, and opposed in all of the Sb–Sb pairs at 5.30 Å and in all at 5.81 Å. The spins form alternating (010) layers, 4.2 Å apart.", "This is the lowest state found from seven collinear starts. The list's distances and energies, per Sb, are from rougher runs with fewer k-points, on the structure relaxed from parallel spins. With the two compared states relaxed and with the full k-points, this state lies 32 meV per Sb below the state without moments. The list leaves out further states, from −21 up. In the list, the state at 0 is a metal.", "In r²SCAN, a gap as narrow as this crystal's is often half the real one, or less.", "By the formula's charges, its Sb has a partly filled s shell, so in the real crystal those ions may split into two valences, and have no moments. In our tests the lowest forms of BaBiO₃, SrBiO₃ and BiO₂ had two Bi sites and no moments."]}}